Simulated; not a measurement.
{"formula": "PbOsCl6", "space_group": "C2/c", "property": "effective masses", "method": {"name": "r²SCAN+rVV10 without spin–orbit coupling or phonons, as the bare bands' conductivity masses, averaged over each edge's carriers at 300 K", "program": "The DFT code and BoltzTraP2 26.3.1"}, "notes": ["A carrier's mass is the harmonic mean over directions.", "The distance to the next band is the least at one k-point, among the states within 0.1 eV of the edge.", "Spin–orbit coupling on its heavy atoms can change the masses markedly.", "The moments are held in their order, which a real crystal may have lost at 300 K. Another order, even of nearly the same energy, can halve or double a heavy mass.", "The remaining notes are on the crystal's structure and ground state.", "Without a U, the gap in r²SCAN+rVV10 of a compound with moments on an open d shell can be several times too narrow.", "The magnetic orders were compared without spin–orbit coupling, which is strong on Os, and can change which is lowest.", "r²SCAN+rVV10 can choose the wrong magnetic order, or give one to a crystal that really has none."], "caution": "Some of these results are doubtful; see the notes after them.", "values": {"electron_mass_mₑ": 16, "electron_masses_by_direction_mₑ": {"along b": 9.3, "at 13° from c": 20, "at 13° from the normal to the bc plane": 37}, "electron_density_of_states_mass_mₑ": 10, "effective_density_of_conduction_states_at_300_K_per_cm3": 8e+20, "distance_to_the_next_conduction_band_of_its_spin_eV": 0.0, "hole_mass_mₑ": 7.5, "hole_masses_by_direction_mₑ": {"at 6° from c": 4.2, "along b": 8.5, "at 6° from the normal to the bc plane": 21}, "hole_density_of_states_mass_mₑ": 5.9, "effective_density_of_valence_states_at_300_K_per_cm3": 3.6e+20, "distance_to_the_next_valence_band_of_its_spin_eV": 0.0}, "structure": {"cell": {"a": 9.486, "b": 8.068, "c": 10.347, "beta": 85.94}, "sites": [["Pb", "4e", 0, 0.013, 0.25], ["Os", "4c", 0.25, 0.25, 0], ["Cl", "8f", 0.0303, 0.3286, 0.0854], ["Cl", "8f", 0.1782, 0.2825, 0.7885], ["Cl", "8f", 0.1788, 0.0285, 0.5004]], "relaxed_in": "r²SCAN+rVV10", "starting_structure": "a calculated one from the Alexandria database"}, "ground_state": {"method": "r²SCAN+rVV10", "program": "dft", "energy_above_hull_meV_per_atom": 0, "magnetic_order": "antiferromagnetic"}, "notes_on_the_results": {"notes": ["The gap of these bands, 0.58 eV, is well under HSE06's, 1.68, so their edges may be other states than the real ones, or have other shapes.", "The magnetic cell is twice as large as the crystal's primitive cell. That folds the bands, so the next band can be the same one, brought from another wavevector.", "The remaining notes are on the crystal's structure and ground state.", "The crystal's relaxation moved far from the starting structure.", "The ground state's band edges weren't searched for again with spin–orbit coupling, so its gap with that may be too wide."], "on_the_method": {"known_error": "We have no test on magnets or on bands as narrow as its electrons' and holes', whose masses depend strongly on the functional, and whose real carriers often hop as small polarons."}}, "run_times": {"this_property": ["r²SCAN+rVV10 single point with band energies, 6 runs (32 atoms, 48 k-points, spin-polarised): from 14 s (bands at 1 k-point) to 3.5 min (bands at 320 k-points) on 16 vCPUs, summing to 8.9 min.", "BoltzTraP2, band interpolation and Boltzmann transport (32 atoms, 16 bands, 224 irreducible k-points): 3 s on 4 vCPUs (AMD EPYC).", "Together these used 2.4 vCPU-hours."]}}